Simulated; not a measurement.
{"formula": "ScNiAl2", "space_group": "Cmcm", "property": "orbital make-up of the electronic states", "method": {"name": "r²SCAN, with Löwdin's projections of the states", "program": "our DFT code", "known_error": "In our tests on 61 crystals, our DFT code and VASP agreed within 0.05 eV on a centre and 1 point on a share nine times in ten, but another choice of orbitals often changes a share by 10 to 60% of itself, and typically moves a centre by 0.1 eV, or by 0.3 for an early metal's d and 0.7 for a metal's p."}, "notes": ["Our DFT code projects the states on free atoms' orbitals, made orthogonal by Löwdin's method, and our own script averages over energy, so counts and shares are approximate.", "A shell's centre is the mean energy of the middle 80% of its filled states, over all its element's atoms, and its marks are the means around their 10% and 90% points. Its count includes its share of the bonds, so a formally empty shell has one too.", "Energies are from the Fermi level, and states are counted down to −12 eV, or −17 for Sc 3d and Al 3p. A shell may have gaps between its marks, so its centre is a mean and needn't be a level. Weight in a distant band can pull a mark far out, and the centre too.", "Densities of states are of both spins, and are converged to about 5%, except beside narrow peaks and in dips. Those at the Fermi level are averaged over about 0.1 eV, so beside a steep edge they take in its tail.", "The rest of the states lies in shells that aren't named, such as most elements' outer s, or in no orbital, as between the atoms. Most metals' empty p shells aren't projected on, so their neighbours' counts and shares take in part of that weight.", "The d shell of Sc is wide enough to take in part of the neighbours' states, so its weight in the filled states and at the Fermi level can be too high."], "values": {"filled_shells": {"Sc 3d": {"electrons_per_atom": 1.9, "centre_eV": -1.91, "lower_mark_eV": -5.1, "upper_mark_eV": -0.3}, "Ni 3d": {"electrons_per_atom": 8.9, "centre_eV": -2.29, "lower_mark_eV": -3.4, "upper_mark_eV": -1.3}, "Al 3p": {"electrons_per_atom": 2.4, "centre_eV": -3.09, "lower_mark_eV": -6.7, "upper_mark_eV": -0.6}}, "states_at_the_fermi_level_per_eV_per_atom": 0.4, "mean_states_per_eV_per_atom_in_ranges_from_the_fermi_level": {"−1.5 to 0 eV": 0.64, "−0.3 to 0 eV": 0.48, "0 to 0.3 eV": 0.32, "0 to 1.5 eV": 0.52}, "shares_at_the_fermi_level_percent": {"Sc 3d": 42, "Al 3p": 32, "Ni 3d": 16, "the rest": 11}, "states_at_the_fermi_level_per_eV_per_atom_of_its_element": {"Sc 3d": 0.67, "Ni 3d": 0.25, "Al 3p": 0.25}}, "structure": {"cell": {"a": 3.996, "b": 9.475, "c": 6.663}, "sites": [["Sc", "4c", 0, 0.0664, 0.25], ["Ni", "4c", 0, 0.7896, 0.25], ["Al", "8f", 0, 0.3519, 0.0515]], "relaxed_in": "r²SCAN", "starting_structure": "a calculated one from the Materials Project"}, "ground_state": {"method": "r²SCAN", "program": "our DFT code", "energy_above_hull_meV_per_atom": 0, "magnetic_order": "none"}, "notes_on_the_results": {"notes": ["Within 1.5 eV of the Fermi level the density of states, per eV and atom and averaged over about 0.1 eV, is highest (1.14) at +1.15 eV. Within 1.5 eV of the Fermi level it is lowest (0.26) at +0.40 eV."]}, "run_times": {"this_property": ["Our DFT code, r²SCAN single point with density of states (8 atoms, 600 k-points, 3,240-point k-mesh for the density of states): 13 s on 16 vCPUs (AMD EPYC)."]}}